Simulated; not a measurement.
{"formula": "YF3", "space_group": "Pnma", "property": "point defect", "of": {"defect": "interstitial Li"}, "method": {"name": "HSE06 supercell at one k-point, with the atoms relaxed from where r²SCAN left them after a search in PBEsol, and corrected for its size", "program": "VASP 6.6.1, with our DFT code for the band gap and the permittivities, and pydefect 0.10.1 for the correction", "known_error": "This sort of defect wasn't checked systematically, but donors' levels deeper than 0.1 eV were 0.3 eV from measured ones on average, and anion vacancies' 0.5 eV; those tests had no relaxation in the hybrid."}, "notes": ["Charges from +1 to −3 were calculated, in a supercell of 96 atoms whose images lie 10.3 Å apart. There, at one mean-value k-point, away from Γ, VASP relaxed 26 defect structures with PBEsol, and then, with r²SCAN, the best at each charge that the defect held. A relaxation stops, often at its first step in the second functional, once it is predicted to gain under 4 meV more in the first or 8 meV in the second, and that gain is counted. One that runs out of steps may have up to 50 meV left. The size correction (after Kumagai and Oba) uses a static permittivity of 9.2 to 14.1 by axis.", "The study in r²SCAN has these doubts. A charge more negative than 0 would be unusual for this defect, and isn't counted. Its last electrons may be trapped on the host's atoms beside it. Whether a charge more negative than 0 is stable isn't known, since that turns on an energy that this method can't give. The hybrid started only from its structures, so a level beside a charge of −1 isn't settled here either.", "Only its likeliest places were calculated, so a lower one may have been missed. Only the nearest neighbours are listed, so longer bonds may be left out.", "The remaining notes are on the crystal's structure and ground state.", "The gap of a halide in r²SCAN is typically 25 to 35% too narrow, by our tests."], "caution": "Some of these results are doubtful; see the notes after them.", "values": {"host_band_gap_eV": 10.25, "stable_charges": [1, 0], "further_charges_may_be_stable": true, "transition_levels": [{"charges": "+1/0", "above_valence_band_eV": 9.17, "below_conduction_band_eV": 1.07}], "capture_of_a_carrier": {"charge_before": 0, "captures": "hole", "zero_phonon_line_eV": 9.17, "relaxation_energy_eV": 1.56, "mean_phonon_energy_meV": 46, "huang_rhys_factor": 33.5, "classical_barrier_to_nonradiative_capture_eV": 9.3, "emission_peak_if_radiative_eV": 7.62, "emission_width_at_300_K_eV": 0.75}}, "structure": {"cell": {"a": 6.378, "b": 6.862, "c": 4.375}, "sites": [["Y", "4c", 0.1311, 0.25, 0.0621], ["F", "4c", 0.4775, 0.25, 0.912], ["F", "8d", 0.1653, 0.5632, 0.8798]], "relaxed_in": "r²SCAN", "starting_structure": "a measured one from the Crystallography Open Database"}, "ground_state": {"method": "r²SCAN", "program": "our DFT code", "energy_above_hull_meV_per_atom": 0, "magnetic_order": "none"}, "notes_on_the_results": {"notes": ["VASP then relaxed the perfect cell and five of the defect's structures in HSE06, on the same lattice. The perfect cell's atoms moved by up to 0.02 Å, which gained 0.03 eV, and the defect's structures were given the same moves beforehand. The valence-band top is the perfect cell's highest level, moved by r²SCAN's step from its k-point to the true top. The gap of 10.25 eV is HSE06's by our DFT code on r²SCAN's structure, less the 0.01 eV by which relaxing narrowed it at the cell's k-point.", "With r²SCAN, VASP also ran the states that are stable or nearly so in a larger supercell, of 192 atoms whose images lie 13.7 Å apart, but at a charge of −2, a carrier that was held in the first cell didn't stay localised there. So they all keep the first cell's energies, of which that state's is less sure than usual.", "As the Fermi level rises through the gap, the defect's charge seems to go from +1 to 0, then −1, then −3. (+1/0) lies 9.17 eV above the valence-band top and 1.07 eV below the conduction-band bottom. (0/−1) isn't settled, and came out 9.48 eV above the valence-band top and 0.77 eV below the conduction-band bottom. (−1/−3) isn't settled, and came out 9.55 eV above the valence-band top and 0.69 eV below the conduction-band bottom. It takes more than one electron at once, but there the charge −2 lies 0.04 eV higher, so near that a negative U isn't shown.", "Counting from the valence-band top, the study from r²SCAN's energies, in HSE06's gap of 10.26 eV on r²SCAN's structure, has (+1/0) at 9.05 eV; (0/−1) at 9.44 eV; (−1/−2) at 9.48 eV; (−2/−3) at 9.63 eV. Not all of that study's levels are settled.", "At a charge of +1, it has 6 F at 1.81 to 2.14 Å. At a charge of 0, with one unpaired electron and 73% of the atoms' spin on one Y, it has 5 F at 1.82 to 1.93 Å. At a charge of −1, it has 5 F at 1.81 to 1.94 Å, and one F atom has moved 0.7 Å towards it. At a charge of −3, it has 6 F at 1.76 to 2.10 Å, and one F atom has moved 1.2 Å off its site.", "The defect's own relaxation in HSE06 gained 0.01 eV at +1, 0.02 eV at 0, 0.03 eV at −1, 0.02 eV at −2 and 0.06 eV at −3.", "At a charge of 0 the defect can capture a hole from the valence-band top, which frees 9.17 eV. The atoms then move, by 3.4 amu^½ Å in mass-weighted distance, and give 1.56 eV to phonons, so the emission peaks at 7.62 eV. Of that relaxation, 0.46 eV is the correction for the cell's size, mostly for the ions' polarisation beyond it. The motion and its forces are only those within the cell. By the forces that set off that motion, the phonons' mean energy is 46 meV, and so the Huang–Rhys factor is 34. That makes the band 0.63 eV wide at half its height in the cold, and 0.75 eV at 300 K. The two states' parabolas cross 9.3 eV up, which is the classical barrier to capture without light. Any error in HSE06's gap passes into these energies. Stiff modes rule the phonons' mean energy, so the Huang–Rhys factor is a lower bound. In our one test, HSE06 put the emission of C in GaN 0.6 eV too low.", "At a charge of −3 at least one starting structure didn't settle, or rearranged the whole cell, and is left out.", "HSE06 often makes so wide a gap too narrow, by a few tenths of an eV or, in the widest, by over 2 eV, so levels may lie further from one edge or both than is given, and one just inside the true gap may be missed."]}, "run_times": {"this_property": ["Our DFT code, r²SCAN single point (16 atoms, 48 k-points): 14 s on 4 vCPUs (Intel Xeon).", "Our DFT code, HSE06 single point with band energies (16 atoms, 45 k-points, bands at 8 k-points): 62 s on 16 vCPUs (AMD EPYC).", "Our DFT code, r²SCAN single point with band energies (16 atoms, 108 k-points, bands at 4 k-points): 7 s on 4 vCPUs (AMD EPYC).", "Our DFT code, r²SCAN DFPT Γ-point phonons, permittivity and Born charges with their ground state (16 atoms, 48 k-points, further k-points of its own for the field's response): 24 s on 16 vCPUs (AMD EPYC).", "pydefect, finite-size charge corrections, 38 runs: 2 to 4 s each on 4 vCPUs, summing to 89 s.", "Its runs, timed or not, include those on the perfect crystal, and the semilocal search for the defect's structures."]}}